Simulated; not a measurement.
{"material": "amorphous SiO₂/largely crystalline HfO₂ with an oxide layer of 75% Ti and 25% Ce", "family": "dipole layers between amorphous silica and largely crystalline hafnia", "design": {"dopant": "Ti", "codopant": "Ce", "share": 25}, "added_cations_1e14_per_cm2": {"Ce": 1.81, "Ti": 5.44}, "method": "Learned potentials made this structure. NEP89 quenched the two films, and PET-MAD relaxed them, and then, with every mass set to 25 u, melted the middle of the stack at 5000 K, held it at 3200 K for 4.5 ps, cooled it to 1400 K in 9 ps and then to 100 K, and relaxed it. r²SCAN at 500 eV (PAW, Γ point, dipole correction) then relaxed it for up to 12 steps, towards 0.12 eV/Å. Atoms tagged 0 stayed where the potentials put them, and those tagged 2 moved as one body. The undoped stacks' and crystalline oxides' values were calculated beforehand in the DFT code, with the same PAW files. A threshold shift is the vacuum step of a blank, which is the same stack with a layer of HfO₂, less this stack's.", "check_against_measurements": "This method missed its check: for six elements, differences between mean shifts were 0.32 V off, where 0.25 was allowed and predicting no change gives 0.44. That supports a large change's direction, and not its size. The other quantities are unchecked. No measured shift was compared for Ce. Measured with Ti alone, in other stacks: about +0.25 V for 1 nm of its oxide (Maeng et al., Applied Physics Letters 96, 082905, 2010).", "limits": "There is no silicon channel, gate metal or fixed charge, and the layer was put at the interface by hand. The potentials have no explicit long-range electrostatics. PET-MAD's energies favour large dipoles more than r²SCAN's do, so it probably exaggerates differences between layers. The slab's free faces can set its gap. The melt's height is fixed by an assumed volume for each oxide, which the added thickness mostly repeats.", "note": "This is one small glass. Its step scatters from glass to glass by 0.6 to 1.2 V, depending on the layer, so only the mean of many is a prediction. A state's shares are as the DFT code divides it among the atoms, and another division would give other shares.", "zero_of_the_shifts": "The blank only adds HfO₂ to HfO₂, which should shift nothing, yet its vacuum step lies 0.26 ± 0.05 V from that of the stack with no layer, for an unknown cause. So the zero of these shifts is unsure by about that much, and those from the blank were mostly more negative than the measured ones.", "threshold_shift_of_all_cells_V": {"mean": -0.278, "standard_error": 0.061, "cells": 122, "mean_from_the_stack_with_no_layer": -0.015}, "r2SCAN": {"vacuum_step_hafnia_less_silica_eV": -2.924, "slab_gap_eV": 0.241, "highest_filled_state_shares": {"O": 0.93, "Si": 0.02, "Hf": 0.0, "Ti": 0.05, "Ce": 0.0}, "lowest_empty_state_shares": {"O": 0.03, "Si": 0.0, "Hf": 0.0, "Ti": 0.0, "Ce": 0.96}, "threshold_shift_V": 1.754, "largest_force_left_eV_per_angstrom": 0.077, "dopants": {"Ce": {"effective_coordination_number": 4.71, "oxygen_bond_angstrom": 2.245, "share_of_its_oxygens_on_Si": 0.1, "share_of_its_oxygens_on_Hf": 0.7}, "Ti": {"effective_coordination_number": 4.56, "oxygen_bond_angstrom": 1.877, "share_of_its_oxygens_on_Si": 0.33, "share_of_its_oxygens_on_Hf": 0.59}}, "Si_O_Si_bridges": 41, "oxygens_on_one_Si": 14, "O_O_bonds": 0}, "structure_from_the_learned_potentials": {"cell_angstrom": [10.5, 10.5, 29.0], "elements": "O O O O O Si Si O O O O O O O Si O O Si O O O Si Si Si Si O O Si O O O Si O Si O O O O O O O Si O O O Si O Si O O Si Si O O Si O Si O O Si Si O O O Si O Si O O Si O Si Hf Hf Hf Hf Hf O O O O Hf O O Hf O Hf Hf Hf O O O O Hf O Hf O O O O O O O O O O O O O O O Hf Hf O Hf O Hf O O O Hf O Hf O O O O Hf O Hf O Hf Hf Hf O O O O O O O O O Hf Ti O O O O O O O O Ti O O Ti Ti Ce Ti O Ce Ti O O O O O", "tags": "111011110011111000011110100010110000011011011000010000010010110001100001212121212122212122111222111222212211211212212212111122111111212212212211111111111111111111111111", "positions_angstrom": [[7.528, 2.37, 16.213], [3.316, 9.099, 13.43], [2.316, 4.71, 9.993], [6.349, 4.383, 5.747], [6.976, 8.932, 9.347], [3.934, 9.229, 14.912], [4.038, 3.452, 14.469], [5.046, 5.742, 11.392], [3.03, 7.819, 6.1], [0.044, 4.913, 8.478], [10.402, 0.323, 10.023], [7.294, 2.476, 11.979], [0.738, 7.649, 17.893], [7.551, 4.892, 11.071], [2.661, 9.763, 12.125], [4.617, 9.996, 6.268], [5.6, 1.878, 5.754], [1.66, 4.864, 8.534], [2.139, 3.711, 7.502], [1.18, 10.411, 12.318], [7.323, 7.365, 11.392], [7.75, 3.356, 10.679], [2.525, 9.359, 9.274], [7.954, 4.515, 6.012], [6.479, 6.088, 10.791], [3.749, 8.804, 8.449], [10.024, 2.492, 7.433], [2.183, 3.877, 5.881], [6.763, 2.869, 9.544], [4.959, 3.397, 7.827], [10.156, 2.06, 12.38], [8.119, 9.725, 13.466], [3.728, 3.622, 5.451], [8.817, 10.15, 6.148], [9.662, 0.844, 5.416], [1.021, 2.878, 5.286], [1.15, 9.013, 8.446], [5.264, 10.146, 15.193], [6.387, 6.387, 9.186], [2.187, 6.271, 7.939], [5.405, 2.46, 14.65], [3.115, 1.427, 10.507], [5.723, 0.973, 8.226], [9.412, 8.478, 9.907], [2.753, 0.463, 9.253], [6.803, 7.678, 8.299], [1.872, 5.429, 5.472], [10.202, 9.527, 8.93], [5.679, 7.827, 7.13], [3.661, 0.493, 11.725], [5.149, 3.364, 6.199], [10.038, 2.383, 5.806], [9.385, 9.998, 7.649], [8.171, 4.303, 7.627], [5.798, 0.552, 6.644], [4.288, 2.428, 10.108], [9.48, 3.697, 8.375], [8.848, 3.365, 5.266], [0.317, 4.832, 14.634], [4.233, 8.568, 6.935], [7.957, 8.65, 10.646], [9.18, 3.196, 9.903], [7.244, 10.468, 6.265], [8.555, 5.945, 5.495], [9.135, 7.288, 6.214], [3.581, 3.541, 12.951], [5.402, 2.375, 8.951], [8.223, 7.359, 7.573], [0.26, 7.228, 6.392], [1.817, 6.752, 6.428], [8.934, 8.699, 5.413], [0.491, 1.081, 11.371], [0.92, 1.284, 23.298], [5.045, 4.964, 19.618], [3.514, 3.034, 22.213], [10.147, 8.177, 19.604], [8.762, 6.534, 22.19], [3.848, 5.136, 17.964], [2.398, 4.782, 21.918], [6.299, 9.936, 20.094], [7.643, 4.785, 21.905], [1.823, 9.576, 17.607], [4.885, 3.038, 23.687], [7.327, 10.028, 23.723], [6.179, 1.282, 23.309], [1.057, 6.465, 19.975], [3.515, 6.536, 22.21], [5.957, 1.105, 16.367], [8.76, 10.034, 22.189], [2.071, 3.031, 23.734], [6.786, 1.354, 18.543], [3.684, 6.518, 20.093], [3.267, 8.138, 18.256], [6.18, 4.784, 23.307], [10.129, 3.033, 23.665], [0.924, 4.781, 23.3], [7.599, 10.162, 16.626], [6.181, 6.706, 19.601], [6.681, 4.322, 18.645], [4.924, 1.29, 21.728], [4.925, 8.284, 21.726], [7.328, 6.534, 23.721], [2.07, 6.534, 23.727], [3.767, 10.122, 20.026], [7.644, 8.283, 21.902], [10.172, 1.287, 21.708], [9.458, 1.391, 17.929], [0.094, 9.735, 16.704], [10.172, 8.288, 21.71], [8.093, 9.762, 11.837], [5.872, 9.056, 17.866], [6.181, 8.281, 23.305], [7.689, 6.256, 18.211], [7.328, 3.035, 23.723], [0.923, 8.285, 23.298], [1.212, 4.946, 17.919], [3.513, 10.037, 22.21], [4.884, 10.037, 23.682], [9.154, 4.751, 17.843], [2.069, 10.034, 23.731], [4.88, 8.351, 19.54], [1.105, 3.001, 19.658], [5.011, 1.136, 19.621], [9.019, 3.045, 19.998], [10.13, 6.535, 23.664], [4.884, 6.535, 23.686], [4.443, 1.508, 17.645], [8.112, 2.939, 18.082], [8.462, 3.643, 14.032], [6.676, 8.271, 15.977], [9.533, 9.714, 14.234], [10.443, 4.705, 19.591], [8.761, 3.034, 22.19], [0.124, 1.185, 19.556], [2.396, 1.286, 21.915], [10.172, 4.782, 21.712], [0.937, 9.759, 19.568], [2.399, 8.287, 21.917], [4.922, 4.788, 21.727], [4.575, 4.908, 15.022], [10.128, 10.04, 23.664], [7.643, 1.283, 21.912], [2.815, 9.723, 15.92], [9.411, 0.446, 15.839], [4.227, 6.164, 16.203], [8.349, 8.258, 18.569], [7.612, 0.727, 14.072], [7.208, 8.564, 14.097], [2.426, 6.515, 16.315], [8.457, 7.02, 16.361], [1.704, 2.09, 10.909], [2.388, 6.039, 12.535], [2.988, 2.962, 15.622], [2.288, 6.5, 18.535], [6.04, 6.509, 16.921], [8.989, 6.324, 19.997], [7.148, 2.462, 13.756], [3.278, 5.002, 11.64], [0.102, 6.241, 16.053], [7.524, 9.94, 18.742], [4.67, 7.8, 15.299], [2.569, 2.982, 17.708], [10.211, 3.192, 13.9], [2.55, 8.803, 10.803], [8.99, 10.149, 20.036], [10.423, 2.073, 15.238], [1.693, 1.088, 18.06], [4.138, 3.026, 19.935]]}, "structure_after_r2SCAN": {"cell_angstrom": [10.5, 10.5, 29.0], "elements": "O O O O O Si Si O O O O O O O Si O O Si O O O Si Si Si Si O O Si O O O Si O Si O O O O O O O Si O O O Si O Si O O Si Si O O Si O Si O O Si Si O O O Si O Si O O Si O Si Hf Hf Hf Hf Hf O O O O Hf O O Hf O Hf Hf Hf O O O O Hf O Hf O O O O O O O O O O O O O O O Hf Hf O Hf O Hf O O O Hf O Hf O O O O Hf O Hf O Hf Hf Hf O O O O O O O O O Hf Ti O O O O O O O O Ti O O Ti Ti Ce Ti O Ce Ti O O O O O", "tags": "111011110011111000011110100010110000011011011000010000010010110001100001212121212122212122111222111222212211211212212212111122111111212212212211111111111111111111111111", "positions_angstrom": [[7.429, 2.1, 16.019], [3.223, 8.894, 13.294], [2.304, 4.706, 9.997], [6.349, 4.383, 5.747], [6.958, 8.936, 9.324], [3.856, 8.966, 14.749], [3.983, 3.195, 14.248], [5.075, 5.717, 11.376], [3.03, 7.819, 6.1], [0.044, 4.913, 8.478], [10.367, 0.318, 9.995], [7.31, 2.403, 11.955], [0.604, 7.327, 17.667], [7.56, 4.85, 11.111], [2.608, 9.688, 12.054], [4.617, 9.996, 6.268], [5.6, 1.878, 5.754], [1.66, 4.864, 8.534], [2.139, 3.711, 7.502], [1.139, 10.345, 12.277], [7.369, 7.328, 11.348], [7.753, 3.329, 10.665], [2.516, 9.357, 9.242], [7.954, 4.515, 6.012], [6.51, 6.053, 10.77], [3.749, 8.804, 8.449], [10.024, 2.492, 7.433], [2.183, 3.877, 5.881], [6.728, 2.888, 9.561], [4.959, 3.397, 7.827], [10.069, 1.935, 12.344], [8.062, 9.578, 13.329], [3.728, 3.622, 5.451], [8.817, 10.15, 6.148], [9.662, 0.844, 5.416], [1.021, 2.878, 5.286], [1.15, 9.013, 8.446], [5.192, 9.866, 14.984], [6.405, 6.369, 9.177], [2.187, 6.271, 7.939], [5.318, 2.192, 14.49], [3.097, 1.412, 10.528], [5.723, 0.973, 8.226], [9.425, 8.452, 9.886], [2.728, 0.46, 9.27], [6.803, 7.678, 8.299], [1.872, 5.429, 5.472], [10.202, 9.527, 8.93], [5.679, 7.827, 7.13], [3.615, 0.434, 11.732], [5.149, 3.364, 6.199], [10.038, 2.383, 5.806], [9.385, 9.998, 7.649], [8.171, 4.303, 7.627], [5.798, 0.552, 6.644], [4.272, 2.4, 10.11], [9.48, 3.697, 8.375], [8.848, 3.365, 5.266], [0.388, 4.606, 14.448], [4.233, 8.568, 6.935], [7.959, 8.615, 10.577], [9.177, 3.169, 9.898], [7.244, 10.468, 6.265], [8.555, 5.945, 5.495], [9.135, 7.288, 6.214], [3.589, 3.363, 12.731], [5.383, 2.367, 8.946], [8.223, 7.359, 7.573], [0.26, 7.228, 6.392], [1.817, 6.752, 6.428], [8.934, 8.699, 5.413], [0.471, 1.022, 11.335], [0.754, 0.918, 23.031], [4.883, 4.599, 19.361], [3.348, 2.668, 21.946], [9.978, 7.852, 19.349], [8.596, 6.168, 21.923], [3.698, 4.791, 17.706], [2.232, 4.416, 21.651], [6.13, 9.589, 19.853], [7.477, 4.418, 21.638], [1.714, 9.258, 17.434], [4.719, 2.672, 23.42], [7.161, 9.662, 23.456], [6.013, 0.916, 23.042], [0.912, 6.12, 19.728], [3.349, 6.169, 21.944], [5.852, 0.829, 16.141], [8.594, 9.667, 21.922], [1.905, 2.665, 23.467], [6.636, 1.034, 18.326], [3.523, 6.144, 19.837], [3.141, 7.765, 18.012], [6.013, 4.417, 23.04], [9.963, 2.667, 23.398], [0.758, 4.415, 23.033], [7.505, 9.872, 16.441], [6.02, 6.348, 19.35], [6.525, 3.982, 18.404], [4.758, 0.924, 21.461], [4.759, 7.918, 21.459], [7.162, 6.168, 23.454], [1.904, 6.168, 23.46], [3.595, 9.765, 19.739], [7.478, 7.917, 21.635], [10.005, 0.921, 21.441], [9.337, 1.083, 17.724], [0.007, 9.443, 16.508], [10.006, 7.922, 21.443], [8.022, 9.758, 11.732], [5.724, 8.76, 17.62], [6.015, 7.915, 23.038], [7.545, 5.908, 17.964], [7.161, 2.669, 23.456], [0.757, 7.919, 23.031], [1.063, 4.631, 17.654], [3.346, 9.671, 21.943], [4.717, 9.671, 23.415], [9.01, 4.413, 17.618], [1.903, 9.668, 23.464], [4.75, 7.993, 19.284], [0.96, 2.692, 19.392], [4.832, 0.787, 19.348], [8.881, 2.698, 19.772], [9.964, 6.169, 23.397], [4.718, 6.169, 23.419], [4.301, 1.225, 17.377], [7.972, 2.622, 17.887], [8.447, 3.499, 14.054], [6.591, 7.99, 15.764], [9.496, 9.535, 14.052], [10.298, 4.38, 19.336], [8.595, 2.668, 21.923], [-0.0, 0.859, 19.331], [2.23, 0.92, 21.648], [10.006, 4.416, 21.445], [0.779, 9.416, 19.363], [2.233, 7.921, 21.65], [4.756, 4.422, 21.46], [4.544, 4.626, 14.839], [9.962, 9.673, 23.397], [7.477, 0.917, 21.645], [2.762, 9.439, 15.794], [9.332, 0.21, 15.678], [4.125, 5.892, 15.976], [8.185, 7.918, 18.305], [7.557, 0.546, 14.003], [7.178, 8.378, 13.936], [2.309, 6.216, 16.098], [8.341, 6.675, 16.127], [1.674, 2.058, 10.938], [2.488, 5.954, 12.61], [2.872, 2.7, 15.339], [2.16, 6.143, 18.299], [5.903, 6.217, 16.713], [8.836, 5.99, 19.739], [7.135, 2.311, 13.709], [3.317, 4.974, 11.586], [0.032, 6.05, 15.794], [7.366, 9.613, 18.5], [4.585, 7.526, 15.088], [2.395, 2.67, 17.412], [10.17, 2.985, 13.862], [2.516, 8.745, 10.743], [8.836, 9.79, 19.776], [10.4, 1.853, 15.204], [1.592, 0.759, 17.894], [3.967, 2.674, 19.679]]}, "run_times": ["melt and quench of 2 cells with the learned potential PET-MAD, 64 runs (168 atoms): 2,931 to 5,860 s each on 4 vCPUs (AMD EPYC).", "r²SCAN relaxation, 128 runs (168 atoms): 215 to 11,271 s each on 16 vCPUs (AMD EPYC, Intel Xeon).", "HSE06 single point, 4 runs (168 atoms): 455 to 694 s each on 16 vCPUs (AMD EPYC)."]}